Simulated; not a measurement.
{"material": "V₅Si₃ on InAlAs₂(001)", "family": "metallic compounds on III–V and II–VI semiconductors", "design": {"semiconductor": "InAlAs2", "face": "(001)", "contact": "V5Si3"}, "name": "V₅Si₃ on InAlAs₂(001)", "semiconductor": "InAlAs2", "semiconductor_face": "(001)", "contact": "V5Si3", "contact_structure": "relaxed from COD 1539602", "contact_space_group": "I4/mcm", "spin": "none, so any magnetic order is left out", "terminating_element": null, "segregated_element": null, "method": "Periodic cells of alternating semiconductor and contact, each with two interfaces and its own orientation of the contact, which takes the strain. The learned potential PET-MAD chose each cell's endings and arrangement. Our DFT code then relaxed all but the semiconductor's middle in r²SCAN (PAW, 480 eV). A barrier joins r²SCAN's Fermi level to the bulk's HSE06 band edges through the electrostatic potential in that middle, with spin–orbit coupling in the valence edge. It and the interface energy are means of the cell's two interfaces. The interface energy is against the bulk semiconductor and the strained contact, whose strain energy is the learned potential's, at the chemical potentials given, which are in the middle of any range that is left free, and against the pure element for any added atoms. That with no reservoir has each cell at the potentials that favour it least, of those that the two crystals allow with the difference between the two mixed elements held as given. A relaxation has settled once its forces are under 0.12 eV/Å and the next step promises under 0.03 eV, or once they are under 0.35 eV/Å and two steps have gained under 0.03 eV.", "check_against_measurements": {"summary": "This method failed its comparison with measurements on such contacts. Against 47 published barriers of cleanly laid contacts on III–V crystals, nearly all pure metals and two on an antimony-covered face, it was 0.30 eV off (root mean square), and 0.19 eV too low on average. The difference between two contacts on one crystal was 0.22 eV off, which is worse than the 0.17 eV of predicting none, though the difference between two semiconductors under one metal did beat that. These compounds, the ordered alloys and interface energies are unchecked. So these values are this method's, and aren't known to be a real contact's.", "properties": {}}, "notes": ["with one cell, the barrier is that of the arrangement found, and another search could give a different one", "arsenic's chemical potential is against its layers as r²SCAN relaxed them, which lie much further apart than in grey arsenic", "every interface is clean and at 0 K; the search lets the outer 3 to 4 Å of each crystal mix, which for a reactive metal can take up most or all of the contact, as that may be only 11 Å thick", "the search is short and can miss the lowest arrangement, and the barriers have no image lowering or band bending", "the k-mesh is shifted to leave out the zone's centre, so states at a band's very edge aren't sampled; a negative barrier means that the Fermi level lies in the band, and its size is rough", "VASP supplied the band edges' small steps from the k-mesh to the true extrema, and the spin–orbit shift", "the two mixed elements' chemical potentials differ as the energies of formation of InAs and AlAs do, or as nearly as the contact allows", "InAlAs₂ is an ordered crystal, which stands for the alloy with equal parts"], "caution": "Some of these results are doubtful; see the notes after them.", "electron_barrier_eV": 0.4, "hole_barrier_eV": 0.96, "hse06_band_gap_eV": 1.36, "interface_energy_J_per_m2": 1.28, "interface_energy_with_no_reservoir_J_per_m2": 1.89, "values_are": "means over the cells", "cells_without_a_result": 0, "barrier_standard_error_eV": 0.14, "barrier_standard_error_is": "from the 0.14 eV by which such a contact's cells usually scatter", "chemical_potentials_against_the_elements_eV": {"In": -0.37, "Al": -0.85, "As": -0.37, "V": -0.5, "Si": -0.83}, "cells": [{"contact_face": "(100)", "contact_strains_percent": [-0.6, -1.1], "area_angstrom2": 86.3, "formula": "Al20As46In20Si32V62", "electron_barrier_eV": 0.4, "hole_barrier_eV": 0.96, "interface_energy_J_per_m2": 1.28, "rough_electron_barriers_at_the_semiconductors_upper_and_lower_faces_from_the_field_in_its_middle_eV": [0.34, 0.47], "k_mesh": [4, 4, 1], "largest_force_eV_per_angstrom": 0.055, "relaxation_settled": true, "thickest_mixed_layer_angstrom": 0.5, "contact_atoms": 94, "contact_atoms_over_3.6_angstrom_from_the_semiconductors": 61, "structure_from_the_learned_potential": {"lattice_angstrom": [[4.156, 8.311, 0.0], [-8.311, 4.156, 0.0], [3.333, 1.907, 38.603]], "species": ["V", "V", "Si", "Si", "Si", "Si", "V", "V", "V", "V", "V", "V", "Si", "Si", "Si", "Si", "V", "V", "V", "V", "V", "V", "V", "V", "As", "As", "As", "As", "As", "As", "In", "In", "In", "In", "In", "As", "As", "As", "As", "As", "Al", "Al", "Al", "Al", "Al", "As", "As", "As", "As", "As", "In", "In", "In", "In", "In", "As", "As", "As", "As", "As", "Al", "Al", "Al", "Al", "Al", "As", "As", "As", "As", "As", "In", "In", "In", "In", "In", "As", "As", "As", "As", "As", "Al", "Al", "Al", "Al", "Al", "As", "As", "As", "As", "As", "In", "In", "In", "In", "In", "As", "As", "As", "As", "As", "Al", "Al", "Al", "As", "Al", "Al", "V", "V", "As", "As", "As", "As", "V", "V", "V", "V", "V", "Si", "Si", "Si", "V", "V", "V", "Si", "V", "V", "V", "V", "Si", "Si", "Si", "Si", "V", "V", "V", "V", "V", "V", "V", "V", "Si", "Si", "Si", "Si", "V", "V", "V", "V", "V", "V", "Si", "Si", "Si", "Si", "V", "V", "V", "V", "V", "V", "Si", "Si", "Si", "Si", "V", "V", "V", "V", "V", "V", "V", "V", "Si", "Si", "Si", "Si", "V", "V", "V", "V"], "cartesian_positions_angstrom": [[0.816, 3.254, -15.575], [-1.266, 4.335, -15.574], [0.821, 8.477, -15.57], [2.878, 7.429, -15.571], [-3.319, 10.584, -15.535], [-1.223, 9.571, -15.512], [-3.321, 5.463, -15.519], [-5.394, 6.438, -15.477], [-5.295, 9.232, -14.814], [-1.399, 1.497, -14.788], [-1.125, 7.194, -14.746], [-5.51, 3.614, -14.703], [0.471, 5.119, -14.08], [-3.014, 3.568, -14.075], [-7.156, 5.572, -13.926], [-3.645, 7.337, -13.865], [-4.174, 11.724, -13.54], [0.309, 9.662, -13.519], [-2.472, 9.547, -13.411], [1.455, 7.271, -13.411], [-6.151, 7.6, -13.036], [-0.721, 3.061, -13.071], [-1.814, 5.62, -12.973], [-4.662, 5.284, -12.983], [-4.768, 9.569, -12.384], [-6.268, 3.543, -12.246], [-0.891, 7.881, -12.273], [2.584, 9.107, -12.254], [0.408, 4.648, -11.672], [-2.942, 3.938, -11.624], [-6.06, 6.324, -10.541], [1.928, 6.63, -10.351], [-2.14, 9.925, -10.355], [-2.06, 6.2, -10.118], [-2.045, 2.026, -9.892], [-4.213, 10.403, -8.728], [0.237, 2.088, -8.68], [-4.218, 6.271, -8.604], [-0.133, 10.304, -8.588], [0.014, 6.285, -8.504], [-4.171, 4.166, -7.282], [-4.203, 8.357, -7.277], [0.058, -0.002, -7.309], [0.046, 4.144, -7.262], [-0.024, 8.31, -7.142], [-6.22, 4.15, -5.911], [-6.231, 8.317, -5.888], [2.127, 8.319, -5.923], [-2.069, 4.138, -5.95], [-2.136, 8.321, -5.892], [-2.078, 10.389, -4.298], [-6.233, 6.233, -4.298], [2.078, 6.233, -4.298], [-2.078, 2.078, -4.298], [-2.078, 6.233, -4.298], [-4.156, 2.078, -2.695], [-4.156, 6.233, -2.695], [-4.156, 10.389, -2.695], [0.0, 2.078, -2.695], [0.0, 6.233, -2.695], [-4.156, 4.156, -1.348], [-4.156, 8.311, -1.348], [0.0, 0.0, -1.348], [0.0, 4.156, -1.348], [0.0, 8.311, -1.348], [-6.233, 4.156, 0.0], [-6.233, 8.311, 0.0], [2.078, 8.311, 0.0], [-2.078, 4.156, 0.0], [-2.078, 8.311, 0.0], [-2.078, 10.389, 1.603], [-6.233, 6.233, 1.603], [2.078, 6.233, 1.603], [-2.078, 2.078, 1.603], [-2.078, 6.233, 1.603], [-4.156, 2.078, 3.206], [-4.156, 6.233, 3.206], [-4.156, 10.389, 3.206], [0.0, 2.078, 3.206], [0.0, 6.233, 3.206], [-4.156, 4.156, 4.554], [-4.156, 8.311, 4.554], [0.0, 0.0, 4.554], [0.0, 4.156, 4.554], [0.0, 8.311, 4.554], [-6.222, 4.161, 5.952], [-6.248, 8.387, 5.874], [2.092, 8.259, 5.899], [-2.088, 4.096, 5.965], [-2.08, 8.285, 5.88], [-6.221, 6.334, 7.453], [-2.078, 6.216, 7.503], [-2.045, 10.342, 7.497], [2.098, 6.237, 7.57], [-2.133, 1.958, 7.55], [-4.159, 6.804, 9.052], [-0.02, 6.114, 9.136], [-4.088, 10.511, 9.142], [-0.039, 10.004, 9.181], [0.032, 2.067, 9.242], [-0.77, 4.212, 10.476], [-7.57, 4.125, 10.491], [-0.278, 8.002, 10.718], [-4.936, 5.271, 10.745], [-3.821, 8.668, 10.784], [-3.423, 3.318, 10.857], [-1.218, 1.972, 11.643], [-7.085, 6.41, 11.666], [-5.995, 8.58, 12.058], [1.86, 8.094, 12.068], [-1.788, 6.186, 12.091], [-2.308, 10.49, 12.1], [-4.285, 6.565, 12.888], [0.141, 10.04, 12.961], [-4.05, 12.189, 13.025], [-0.072, 4.463, 13.031], [-2.071, 8.328, 13.504], [-4.163, 4.145, 13.565], [-2.07, 3.161, 13.609], [-6.233, 5.187, 13.638], [-0.019, 7.277, 13.645], [-4.117, 9.384, 13.644], [2.083, 6.251, 13.732], [0.003, 2.094, 13.75], [-6.296, 7.58, 14.388], [2.16, 9.083, 14.4], [-2.222, 5.498, 14.43], [-1.94, 11.15, 14.45], [-3.78, 7.474, 15.161], [-0.37, 9.173, 15.191], [-4.489, 11.264, 15.242], [0.34, 5.394, 15.244], [-3.424, 3.035, 15.745], [-4.866, 5.305, 15.753], [-0.745, 3.243, 15.787], [-7.559, 5.099, 15.791], [-5.49, 9.258, 16.258], [-1.36, 7.185, 16.244], [1.349, 7.393, 16.261], [-2.794, 9.463, 16.246], [-1.719, 1.23, 16.815], [-5.873, 3.318, 16.83], [-6.586, 7.113, 16.807], [-2.421, 5.021, 16.828], [-4.253, 11.749, 17.664], [-0.102, 9.674, 17.651], [0.108, 4.905, 17.666], [-4.043, 6.979, 17.638], [0.006, 2.09, 18.365], [-4.148, 4.168, 18.378], [2.082, 6.249, 18.366], [-2.074, 8.324, 18.365], [0.003, 7.292, 18.365], [-4.148, 9.363, 18.364], [-2.077, 3.124, 18.376], [-6.223, 5.216, 18.368], [1.977, 8.636, 19.078], [-2.177, 10.707, 19.08], [-1.961, 5.945, 19.094], [-6.12, 8.015, 19.065], [-0.335, 3.988, 19.912], [-4.498, 6.075, 19.928], [-3.803, 2.268, 19.939], [-7.958, 4.348, 19.913], [0.725, 6.158, 20.477], [-3.418, 8.219, 20.48], [-0.72, 8.43, 20.483], [-4.88, 10.501, 20.473], [-1.354, 2.009, 20.957], [-5.493, 4.061, 20.944], [-2.797, 4.277, 20.968], [-6.957, 6.339, 20.949], [-1.729, 6.436, 21.562], [-5.898, 8.483, 21.502], [1.74, 8.175, 21.526], [-2.41, 10.218, 21.521], [-0.108, 4.486, 22.307], [-4.248, 6.56, 22.367], [0.116, 10.105, 22.385], [-4.052, 12.161, 22.309]]}, "structure_relaxed_in_r2scan": {"lattice_angstrom": [[4.156, 8.311, 0.0], [-8.311, 4.156, 0.0], [3.376, 1.929, 38.557]], "species": ["V", "V", "Si", "Si", "Si", "Si", "V", "V", "V", "V", "V", "V", "Si", "Si", "Si", "Si", "V", "V", "V", "V", "V", "V", "V", "V", "As", "As", "As", "As", "As", "As", "In", "In", "In", "In", "In", "As", "As", "As", "As", "As", "Al", "Al", "Al", "Al", "Al", "As", "As", "As", "As", "As", "In", "In", "In", "In", "In", "As", "As", "As", "As", "As", "Al", "Al", "Al", "Al", "Al", "As", "As", "As", "As", "As", "In", "In", "In", "In", "In", "As", "As", "As", "As", "As", "Al", "Al", "Al", "Al", "Al", "As", "As", "As", "As", "As", "In", "In", "In", "In", "In", "As", "As", "As", "As", "As", "Al", "Al", "Al", "As", "Al", "Al", "V", "V", "As", "As", "As", "As", "V", "V", "V", "V", "V", "Si", "Si", "Si", "V", "V", "V", "Si", "V", "V", "V", "V", "Si", "Si", "Si", "Si", "V", "V", "V", "V", "V", "V", "V", "V", "Si", "Si", "Si", "Si", "V", "V", "V", "V", "V", "V", "Si", "Si", "Si", "Si", "V", "V", "V", "V", "V", "V", "Si", "Si", "Si", "Si", "V", "V", "V", "V", "V", "V", "V", "V", "Si", "Si", "Si", "Si", "V", "V", "V", "V"], "cartesian_positions_angstrom": [[0.781, 3.235, -15.566], [-1.312, 4.312, -15.543], [0.768, 8.441, -15.552], [2.829, 7.383, -15.526], [-3.368, 10.555, -15.488], [-1.269, 9.548, -15.467], [-3.379, 5.418, -15.51], [-5.436, 6.405, -15.477], [-5.344, 9.197, -14.774], [-1.44, 1.46, -14.772], [-1.174, 7.155, -14.728], [-5.556, 3.577, -14.67], [0.437, 5.054, -14.028], [-3.061, 3.554, -14.009], [-7.204, 5.529, -13.936], [-3.701, 7.326, -13.867], [-4.256, 11.702, -13.494], [0.324, 9.62, -13.497], [-2.51, 9.533, -13.363], [1.341, 7.262, -13.388], [-6.199, 7.516, -13.033], [-0.768, 2.967, -13.043], [-1.868, 5.63, -13.015], [-4.715, 5.297, -12.99], [-4.755, 9.449, -12.328], [-6.355, 3.554, -12.223], [-0.941, 7.889, -12.214], [2.522, 9.042, -12.173], [0.368, 4.599, -11.646], [-2.992, 4.049, -11.54], [-6.037, 6.322, -10.542], [2.02, 6.625, -10.384], [-2.125, 9.982, -10.346], [-1.994, 6.23, -10.124], [-2.005, 2.1, -9.911], [-4.189, 10.409, -8.694], [0.264, 2.103, -8.656], [-4.172, 6.281, -8.607], [-0.1, 10.331, -8.59], [0.082, 6.297, -8.528], [-4.144, 4.175, -7.283], [-4.182, 8.354, -7.274], [0.076, 0.011, -7.302], [0.068, 4.159, -7.262], [0.001, 8.326, -7.16], [-6.201, 4.156, -5.901], [-6.213, 8.319, -5.875], [2.139, 8.321, -5.912], [-2.049, 4.145, -5.938], [-2.111, 8.322, -5.887], [-2.078, 10.389, -4.298], [-6.233, 6.233, -4.298], [2.078, 6.233, -4.298], [-2.078, 2.078, -4.298], [-2.078, 6.233, -4.298], [-4.156, 2.078, -2.695], [-4.156, 6.233, -2.695], [-4.156, 10.389, -2.695], [0.0, 2.078, -2.695], [0.0, 6.233, -2.695], [-4.156, 4.156, -1.348], [-4.156, 8.311, -1.348], [0.0, 0.0, -1.348], [0.0, 4.156, -1.348], [0.0, 8.311, -1.348], [-6.233, 4.156, 0.0], [-6.233, 8.311, 0.0], [2.078, 8.311, 0.0], [-2.078, 4.156, 0.0], [-2.078, 8.311, 0.0], [-2.078, 10.389, 1.603], [-6.233, 6.233, 1.603], [2.078, 6.233, 1.603], [-2.078, 2.078, 1.603], [-2.078, 6.233, 1.603], [-4.156, 2.078, 3.206], [-4.156, 6.233, 3.206], [-4.156, 10.389, 3.206], [0.0, 2.078, 3.206], [0.0, 6.233, 3.206], [-4.156, 4.156, 4.554], [-4.156, 8.311, 4.554], [0.0, 0.0, 4.554], [0.0, 4.156, 4.554], [0.0, 8.311, 4.554], [-6.215, 4.181, 5.946], [-6.243, 8.402, 5.856], [2.09, 8.266, 5.884], [-2.092, 4.093, 5.965], [-2.078, 8.31, 5.882], [-6.201, 6.367, 7.449], [-2.065, 6.23, 7.496], [-2.021, 10.369, 7.515], [2.1, 6.248, 7.562], [-2.122, 1.944, 7.566], [-4.138, 6.845, 9.04], [-0.015, 6.122, 9.122], [-4.087, 10.54, 9.128], [-0.024, 9.988, 9.194], [0.053, 2.118, 9.176], [-0.78, 4.22, 10.464], [-7.555, 4.177, 10.437], [-0.285, 7.983, 10.752], [-4.953, 5.297, 10.71], [-3.829, 8.71, 10.801], [-3.474, 3.333, 10.889], [-1.215, 1.966, 11.61], [-7.127, 6.422, 11.659], [-5.99, 8.577, 12.049], [1.836, 8.097, 12.08], [-1.763, 6.212, 12.061], [-2.326, 10.462, 12.087], [-4.3, 6.55, 12.895], [0.118, 10.029, 12.978], [-4.065, 12.187, 13.01], [-0.067, 4.445, 13.029], [-2.075, 8.318, 13.552], [-4.172, 4.136, 13.565], [-2.077, 3.157, 13.568], [-6.25, 5.169, 13.614], [-0.016, 7.255, 13.687], [-4.142, 9.378, 13.664], [2.073, 6.239, 13.764], [-0.011, 2.084, 13.741], [-6.303, 7.56, 14.385], [2.156, 9.093, 14.396], [-2.235, 5.479, 14.392], [-1.951, 11.146, 14.436], [-3.788, 7.457, 15.17], [-0.376, 9.17, 15.203], [-4.493, 11.267, 15.243], [0.326, 5.361, 15.258], [-3.423, 3.024, 15.734], [-4.891, 5.295, 15.742], [-0.771, 3.224, 15.76], [-7.557, 5.101, 15.767], [-5.492, 9.258, 16.236], [-1.365, 7.181, 16.237], [1.33, 7.376, 16.237], [-2.798, 9.451, 16.233], [-1.724, 1.214, 16.809], [-5.881, 3.305, 16.825], [-6.603, 7.117, 16.798], [-2.429, 5.017, 16.807], [-4.262, 11.733, 17.656], [-0.109, 9.668, 17.644], [0.096, 4.901, 17.664], [-4.05, 6.964, 17.63], [-0.0, 2.086, 18.357], [-4.155, 4.162, 18.364], [2.074, 6.24, 18.356], [-2.08, 8.316, 18.354], [-0.006, 7.283, 18.354], [-4.157, 9.351, 18.353], [-2.085, 3.121, 18.36], [-6.235, 5.209, 18.356], [1.962, 8.622, 19.062], [-2.186, 10.697, 19.07], [-1.97, 5.94, 19.076], [-6.13, 8.011, 19.053], [-0.349, 3.98, 19.907], [-4.506, 6.069, 19.915], [-3.81, 2.256, 19.925], [-7.966, 4.34, 19.907], [0.721, 6.156, 20.472], [-3.418, 8.224, 20.466], [-0.737, 8.409, 20.468], [-4.888, 10.488, 20.464], [-1.362, 2.003, 20.958], [-5.494, 4.058, 20.936], [-2.815, 4.258, 20.959], [-6.957, 6.331, 20.943], [-1.737, 6.412, 21.539], [-5.905, 8.48, 21.485], [1.741, 8.167, 21.503], [-2.405, 10.221, 21.499], [-0.111, 4.477, 22.307], [-4.266, 6.526, 22.35], [0.119, 10.121, 22.365], [-4.054, 12.147, 22.309]]}}], "notes_on_the_results": {"notes": ["in cell 1 the two interfaces together are rich in the semiconductor's anions, as the search could choose among a face's endings and add atoms; a real contact with fewer to draw on could have another barrier", "the search could add or remove atoms at the chemical potentials given, as if from a reservoir, and the interface energy includes what that gained; had the two crystals been their only source, with pure elements left over or the alloy's proportions shifted, the same cells would give 1.89 J/m², or less if those elements reacted in turn", "along (001) this ordered alloy is a stack of pure planes, and the search tried only three of each face's four endings, so which parent compound's layer meets the contact, and a surplus of up to a plane, may come from that limit or from only a slight preference"]}, "run_times": ["structure search with the learned potential PET-MAD, 2 runs (180 to 219 atoms): 1,077 to 1,144 s each on 16 vCPUs (AMD EPYC).", "r²SCAN relaxation in our DFT code (180 atoms): 359 s on 16 vCPUs (Intel Xeon).", "r²SCAN single point in our DFT code (180 atoms): 902 s on 60 vCPUs (Intel Xeon)."]}